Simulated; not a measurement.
{"formula": "BaMnSn2F8", "space_group": "P-1", "property": "relaxed structure and formation energy", "method": {"name": "r²SCAN+U+rVV10 (U = 1.7 eV on Mn)", "program": "dft", "known_error": "On oxides and halides with a U in our tests, it missed measured formation enthalpies by 0.03 eV per atom and volumes by 2% on average; but in 131 F-rich crystals, r²SCAN+rVV10, mostly without a U, made every volume smaller than the measured one, by 6% on average. Its competing phases and elements may have used any of our builds. Put on one zero, their energies agreed within 0.13 meV per atom in nine of ten, but about one magnetic run in fifty ended in another state."}, "notes": ["The values with spin–orbit coupling rest on a further run, with no atom moved and the spins started along c. All the others leave it out.", "The hull is built from a list of measured and predicted phases of these elements, in the same method. Most of those were relaxed by a learned potential and then loosely by DFT, which in a few left the potential's cell as it was.", "The energies of the metals with a U, and of O₂, F₂ and Cl₂, each have a shift that is fitted to measured formation enthalpies.", "In our tests on fluorides of Cr and Co, the method favoured the metal's higher valence by about 0.2 eV per metal atom, which bears on the energy above the hull.", "A label such as F1 counts that element's sites, in the structure's order.", "The formation energy is relative to bcc Ba, Mn's fitted energy, grey Sn and F₂'s fitted energy.", "Our list of phases has no other structure of this formula, so none was compared.", "Its gap is called direct or indirect in the zone of the magnetic cell, which is twice as large as the crystal's primitive cell and folds its bands.", "In our tests on five chlorides and bromides, the gap in r²SCAN with a U was up to 1.5 eV too narrow. We have tested no fluoride, whose gap may be several eV too narrow.", "r²SCAN+U+rVV10 can choose the wrong magnetic order, or give one to a crystal that really has none."], "caution": "Some of these results are doubtful; see the notes after them.", "structure": {"cell": {"a": 4.481, "b": 5.955, "c": 7.242, "alpha": 91.13, "beta": 105.02, "gamma": 87.89}, "sites": [["Ba", "1a", 0, 0, 0], ["Mn", "1b", 0, 0, 0.5], ["Sn", "2i", 0.388, 0.4416, 0.7176], ["F", "2i", 0.0446, 0.7141, 0.2899], ["F", "2i", -0.0284, 0.7516, 0.6881], ["F", "2i", 0.4418, 0.0695, 0.6757], ["F", "2i", 0.5085, 0.7145, 0.0038]], "relaxed_in": "r²SCAN+U+rVV10 (U = 1.7 eV on Mn)", "before_relaxation": {"source": "a calculated one from the Alexandria database", "space_group": "P-1", "cell": {"a": 4.432, "b": 5.903, "c": 8.153, "alpha": 91.43, "beta": 95.44, "gamma": 93.87}, "sites": [["Ba", "1a", 0, 0, 0], ["Mn", "1b", 0, 0, 0.5], ["Sn", "2i", 0.451, 0.4747, 0.7343], ["F", "2i", 0.0087, 0.7015, 0.2674], ["F", "2i", 0.0683, 0.8106, 0.708], ["F", "2i", 0.4276, 0.2106, 0.5441], ["F", "2i", 0.4884, 0.7523, 0.0513]]}}, "values": {"formation_energy_eV_per_atom": -2.952, "energy_above_hull_meV_per_atom": 76, "band_gap_eV": 3.51, "gap_is_direct": false, "least_direct_gap_eV": 3.58, "density_g_per_cm3": 5.18, "volume_Å3_per_atom": 15.54, "magnetic_order": "antiferromagnetic", "kind_of_order_is_decided_in_this_method": true, "net_moment_μB_per_formula_unit": 0.0, "formation_energy_with_spin_orbit_eV_per_atom": -2.946, "band_gap_with_spin_orbit_eV": 3.49, "dimensions_of_bonding": 2, "is_polar": false, "nearest_neighbours_Å": {"Mn–F": 2.06, "Sn–F": 2.17, "Ba–F": 2.65}, "neighbours": {"Ba": "10 F at 2.65 to 2.98 Å [2 more F at 3.48 Å]", "Mn": "6 F (2 at 2.06, 2 at 2.11 and 2 at 2.30 Å) [MnF₆ octahedron, uneven bonds, angles 71 to 109°]", "Sn": "6 F (3 at 2.17 to 2.24 and 3 at 2.55 to 2.69 Å) [1 more F at 3.18 Å]", "F1": "2 Sn at 2.17 and 2.69 Å, 1 Mn at 2.30 Å and 1 Ba at 2.69 Å", "F2": "1 Mn at 2.06 Å, 1 Sn at 2.55 Å and 1 Ba at 2.65 Å", "F3": "1 Mn at 2.11 Å, 1 Sn at 2.24 Å (Mn–F–Sn 100°) and 1 Ba at 2.98 Å", "F4": "2 Sn at 2.17 and 2.56 Å and 2 Ba at 2.79 and 2.84 Å"}, "shortest_distances_of_other_pairs_Å": {"Mn–Sn": 3.34, "Ba–Mn": 3.62, "Sn–Sn": 3.63, "Ba–Sn": 3.92}, "lowest_mixture_of_other_formulas": [{"formula": "BaSnF4", "space_group": "P4/nmm", "share_of_atoms": 0.5, "formation_energy_eV_per_atom": -3.369, "structure_is_from": "the Materials Project"}, {"formula": "MnF2", "space_group": "Pbcn", "share_of_atoms": 0.25, "formation_energy_eV_per_atom": -2.944, "structure_is_from": "the Materials Project"}, {"formula": "SnF2", "space_group": "Pbcn", "share_of_atoms": 0.25, "formation_energy_eV_per_atom": -2.426, "structure_is_from": "our own calculations"}], "energy_above_that_mixture_meV_per_atom": 76}, "notes_on_the_results": {"notes": ["DFT reaches this structure both by itself and after a learned potential has taken the relaxation's first steps. No distortion of lower symmetry was looked for, except any that an order of spins or orbitals brings, so the crystal may be unstable against one.", "The lowest orders that were compared lie within 1 meV per magnetic atom of each other, so in this method the crystal would order only below about 10 K, if at all, unless other pairs of spins couple more strongly.", "The crystal's relaxation moved far from the starting structure.", "Through its 10 F, Ba shares faces with 2 Sn, edges with 2 Ba, 2 Mn and 4 Sn, and corners with 2 Mn and 2 Sn. Through its 6 F, Mn shares edges with 2 Ba and 2 Sn, and corners with 2 Ba and 4 Sn. Through its 6 F, Sn shares a face with 1 Ba, edges with 2 Ba, 1 Mn and 1 Sn, and corners with 1 Ba, 2 Mn and 2 Sn (Sn–F–Sn 134°).", "The strongest bonds, judged by their lengths, form layers, and the shortest contact between those is Sn–F at 2.55 Å. The longer bonds between the layers would make it count as three-dimensional if all were about 0.1 Å shorter, so calling it layered says little about how firmly the layers hold.", "The MnF₂ in the mixture lies 3 meV per atom below its usual form, which is in space group P4_2/mnm (COD 9007535).", "The SnF₂ in the mixture lies 5 meV per atom below a measured form, which is in space group C2/c (COD 1523455).", "Occupations of the d shells' natural orbitals, out of 1 for each spin, with U = 1.7 eV on Mn: Mn, majority 1.00 × 3, 0.99 × 2 and minority 0.09, 0.05, 0.03, 0.02 × 2."]}, "run_times": {"relaxation_and_ground_state": ["The learned potential PET-OMat, first guess at the structure, which DFT may not use (12 atoms): 17 s on 4 vCPUs (AMD EPYC).", "r²SCAN+U+rVV10 single point, 17 runs (spin-polarised): from 7 s (12 atoms, 40 k-points) to 17 s (24 atoms, 72 k-points, light settings) on 16 vCPUs (AMD EPYC), summing to 3.2 min.", "r²SCAN+U+rVV10 relaxation, 7 runs (spin-polarised): from 8 s (12 atoms, 40 k-points, 2 steps) to 34 s (24 atoms, 5×5×5 k-mesh, 2 steps) on 16 vCPUs (AMD EPYC), summing to 2.4 min.", "r²SCAN+U+rVV10 single point with band energies, 4 runs (24 atoms, spin-polarised): from 15 s (3×3×3 k-mesh, bands at 13 k-points) to 65 s (5×5×5 k-mesh, bands at 125 k-points) on 16 vCPUs (AMD EPYC), summing to 2.3 min.", "r²SCAN+U+rVV10+SOC single point with band energies (24 atoms, 3×3×3 k-mesh, bands at 13 k-points): 45 s on 16 vCPUs (AMD EPYC).", "Together these used 2.3 vCPU-hours."]}}